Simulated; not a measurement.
{"formula": "CeTiGe", "space_group": "I4/mmm", "property": "orbital make-up of the electronic states", "method": {"name": "r²SCAN, with Löwdin's projections of the states", "program": "our DFT code", "known_error": "In our tests on 61 crystals, our DFT code and VASP agreed within 0.05 eV on a centre and 1 point on a share nine times in ten, but another choice of orbitals often changes a share by 10 to 60% of itself, and typically moves a centre by 0.1 eV, or by 0.3 for an early metal's d and 0.7 for a metal's p."}, "notes": ["Our DFT code projects the states on free atoms' orbitals, made orthogonal by Löwdin's method, and our own script averages over energy, so counts and shares are approximate.", "A shell's centre is the mean energy of the middle 80% of its filled states, over all its element's atoms, and its marks are the means around their 10% and 90% points. Its count includes its share of the bonds, so a formally empty shell has one too.", "Energies are from the Fermi level, and states are counted down to −12 eV, or −17 for Ce 5d, Ti 3d, Ge 4s and Ge 4p. A shell may have gaps between its marks, so its centre is a mean and needn't be a level. Weight in a distant band can pull a mark far out, and the centre too.", "Densities of states are of both spins, and are converged to about 5%, except beside narrow peaks and in dips. Those at the Fermi level are averaged over about 0.1 eV, so beside a steep edge they take in its tail.", "The rest of the states lies in shells that aren't named, such as most elements' outer s, or in no orbital, as between the atoms. Most metals' empty p shells aren't projected on, so their neighbours' counts and shares take in part of that weight.", "The d shell of Ce is wide enough to take in part of the neighbours' states, so its weight in the filled states and at the Fermi level can be too high.", "These states are calculated without spin–orbit coupling, which would split Ce 4f.", "The remaining notes are on the crystal's structure and ground state.", "r²SCAN leaves the 4f electron of trivalent Ce at the Fermi level, which can make an insulator a metal. A partly filled 4f shell has several states in r²SCAN, and a calculation can end in one that is up to 0.1 eV per atom above the lowest.", "r²SCAN can give a metal moments that are too large, or that the real one lacks, and can choose the wrong order."], "structure": {"cell": {"a": 4.17, "c": 15.804}, "sites": [["Ce", "4e", 0, 0, 0.1726], ["Ti", "4c", 0, 0.5, 0], ["Ge", "4e", 0, 0, 0.3837]], "relaxed_in": "r²SCAN", "starting_structure": "a calculated one from the Materials Project"}, "values": {"filled_shells": {"Ce 5d": {"electrons_per_atom": 2.3, "centre_eV": -1.78, "lower_mark_eV": -5.8, "upper_mark_eV": -0.4}, "Ce 4f": {"electrons_per_atom": 1.1, "centre_eV": -0.39, "lower_mark_eV": -1.4, "upper_mark_eV": -0.1}, "Ti 3d": {"electrons_per_atom": 2.8, "centre_eV": -1.38, "lower_mark_eV": -3.5, "upper_mark_eV": -0.4}, "Ge 4s": {"electrons_per_atom": 1.4, "centre_eV": -8.31, "lower_mark_eV": -8.9, "upper_mark_eV": -6.7}, "Ge 4p": {"electrons_per_atom": 3.1, "centre_eV": -2.12, "lower_mark_eV": -3.6, "upper_mark_eV": -0.9}}, "states_at_the_fermi_level_per_eV_per_atom": 0.45, "mean_states_per_eV_per_atom_in_ranges_from_the_fermi_level": {"−1.5 to 0 eV": 1.03, "−0.3 to 0 eV": 0.95, "0 to 0.3 eV": 0.51, "0 to 1.5 eV": 2.29}, "shares_at_the_fermi_level_percent": {"Ce 4f": 50, "Ce 5d": 21, "Ti 3d": 20, "Ge 4p": 4, "the rest": 4}, "states_at_the_fermi_level_per_eV_per_atom_of_its_element": {"Ce 5d": 0.29, "Ce 4f": 0.67, "Ti 3d": 0.27, "Ge 4s": 0.003, "Ge 4p": 0.058}}, "ground_state": {"method": "r²SCAN", "program": "our DFT code", "energy_above_hull_meV_per_atom": 0, "magnetic_order": "ferromagnetic"}, "notes_on_the_results": {"notes": ["Within 1.5 eV of the Fermi level the density of states, per eV and atom and averaged over about 0.1 eV, is highest (4.98) at the upper end of that range. Within 1.5 eV of the Fermi level it is lowest (0.42) at +0.05 eV."]}, "run_times": {"this_property": ["Our DFT code, r²SCAN single point with density of states (6 atoms, 9×9×9 k-mesh, 16×16×16 k-mesh for the density of states, spin-polarised): 50 s on 16 vCPUs (AMD EPYC)."]}}